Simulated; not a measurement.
{"material": "amorphous Hf₅₉Y₃₁Ta₁₀ oxide", "nominal_atomic_percent": {"Hf": 20.38, "O": 65.46, "Ta": 3.45, "Y": 10.71}, "how_its_cells_were_made": "The learned potential PET-MAD-S 1.6 cooled 6 melts of about 99 atoms (starting temperature 4400 to 4500 K) at 96 to 290 K/ps, with its pressure corrected to DFT's, to 45% of their starting temperature, and then to 300 K in a few ps. VASP, in r²SCAN+rVV10 without spin, then relaxed each glass's atoms and volume at 0 K. Springs kept the hot anions from pairing. So fast a quench leaves more disorder than a real glass has, and the composition may really crystallise or unmix.", "cell": "Number 5 of 6. One cell's values scatter about the glass's.", "atoms_in_the_cell": {"Hf": 20, "O": 64, "Ta": 3, "Y": 11}, "structure": {"method": "A learned potential's quench, last relaxed in r²SCAN+rVV10 by our DFT code.", "cubic_cell_side_angstrom": 10.828, "positions_angstrom": {"Hf": [[6.96, 6.13, 0.11], [4.48, 3.41, 4.07], [7.46, 3.77, 2.79], [9.57, 6.38, 2.87], [3.41, 9.5, 10.1], [6.43, 9.59, 4.71], [1.75, 2.21, 4.86], [8.68, 9.21, 1.89], [2.39, 3.8, 7.61], [9.15, 1.28, 0.49], [5.02, 8.14, 1.92], [3.15, 9.64, 4.64], [1.41, 4.56, 2.32], [8.54, 0.11, 7.33], [1.26, 0.49, 7.61], [10.58, 6.28, 10.6], [10.55, 5.26, 5.7], [1.63, 8.04, 2.07], [9.99, 2.91, 8.3], [6.67, 6.41, 5.06]], "O": [[6.51, 4.15, 10.74], [9.19, 8.26, 3.65], [2.27, 8.21, 5.72], [9.66, 10.67, 5.61], [9.78, 4.69, 7.39], [10.35, 4.94, 1.63], [8.06, 2.94, 4.56], [3.1, 3.69, 5.62], [0.68, 9.51, 7.29], [0.7, 6.63, 3.68], [7.01, 8.08, 6.13], [2.44, 3.78, 0.86], [6.21, 2.99, 8.02], [2.9, 0.68, 1.21], [10.24, 7.14, 6.37], [5.08, 9.75, 0.57], [7.02, 0.73, 8.71], [8.73, 5.77, 10.0], [3.28, 4.85, 3.23], [3.61, 4.3, 8.99], [4.8, 6.5, 5.86], [0.71, 4.02, 4.27], [8.76, 2.44, 2.09], [2.1, 0.29, 5.64], [4.88, 9.86, 8.73], [1.16, 9.54, 0.81], [10.14, 7.7, 1.33], [6.19, 4.59, 4.31], [1.28, 5.79, 9.46], [7.52, 10.43, 3.16], [7.13, 8.15, 1.02], [9.93, 10.81, 2.17], [3.22, 8.11, 0.79], [8.82, 5.58, 4.55], [6.19, 7.75, 3.61], [1.58, 5.54, 6.64], [10.32, 7.65, 9.21], [1.4, 9.7, 3.39], [2.18, 0.01, 9.34], [8.77, 10.17, 0.08], [6.49, 7.28, 9.21], [7.21, 5.23, 6.73], [3.09, 1.83, 7.74], [8.71, 2.66, 9.86], [4.71, 9.69, 5.97], [1.6, 6.24, 1.18], [0.41, 1.5, 0.48], [3.25, 7.8, 8.95], [8.22, 9.21, 8.18], [0.67, 2.43, 6.58], [8.5, 2.32, 6.96], [4.8, 1.82, 10.28], [0.64, 1.53, 3.35], [1.02, 3.09, 8.99], [3.41, 1.79, 3.67], [5.76, 2.81, 2.52], [5.51, 2.46, 5.64], [10.19, 0.86, 8.35], [5.1, 6.38, 0.95], [4.83, 10.03, 3.35], [3.34, 7.87, 3.3], [7.79, 5.64, 2.01], [6.99, 0.2, 5.98], [7.02, 1.21, 0.5]], "Ta": [[1.11, 0.34, 1.81], [7.06, 3.39, 6.26], [6.53, 2.46, 9.88]], "Y": [[5.08, 0.86, 1.76], [5.13, 0.87, 7.34], [5.05, 7.96, 7.54], [3.23, 5.77, 10.55], [9.15, 1.12, 3.94], [0.01, 8.91, 5.2], [1.22, 7.46, 7.91], [2.6, 2.17, 10.26], [2.87, 6.21, 4.91], [8.56, 7.02, 8.02], [6.89, 9.63, 9.92]]}}, "density": {"method": "The volume that VASP's r²SCAN+rVV10 gave after the learned potential's quench.", "known_error": "It was 4% from the measured density (root mean square) in 45 oxide glasses and dense films.", "g_per_cm3": 8.0}, "thermal_conductivity": {"method": "Calculated by the harmonic theory of Allen and Feldman, in r²SCAN+rVV10 without spin, by our plane-wave PAW DFT code. That relaxed the cell's atoms again at its volume, to 0.003 eV/Å, and found its force constants by perturbation theory, at 500 eV and Γ. They were interpolated to 4×4×4 wavevectors, with the long-ranged forces of the Born charges. A mode's diffusivity sums its couplings to the others by the heat flux, and we gave that sum's delta function a Gaussian's standard deviation of 1.1 meV, which is four spacings of the lower half of the modes. The modes have Bose–Einstein statistics, and the structure is frozen at every temperature. Anharmonicity, the long free paths of sound waves, any electrons' heat and a film's interfaces are left out.", "known_error": "It usually reads low, and it failed its check on films. For about 55 bulk oxide glasses at room temperature, it gave a median 0.8 of the measured value, and 0.65 to 1.1 for eight in ten. About a quarter of those were measured as diffusivities, which we multiplied by our own heat capacities. For 19 oxide and nitride films the median was 0.8 too, but that range was 0.5 to 1.6, and it predicted the changes between one laboratory's films no better than assuming none. In–Zn and In–Ga–Zn oxides read 0.45 to 0.75, and no oxide of Hf or Zr could be checked. Other temperatures are nearly unchecked, and the cold values can be much lower still, as Si₃N₄'s was at 100 K.", "cautions": ["Some of these results are doubtful; see the notes after them."], "at_300_k_w_per_m_k": 0.806, "along_x_y_and_z_at_300_k_w_per_m_k": [0.779, 0.768, 0.87], "by_temperature_w_per_m_k": {"100 K": 0.409, "150 K": 0.56, "200 K": 0.671, "250 K": 0.75, "300 K": 0.806, "400 K": 0.874, "500 K": 0.912, "600 K": 0.935}, "notes_on_the_results": {"cautions": ["In this cell, the Bragg reflections are near or over our limit for a glass, so there may be some crystalline order."]}}, "dielectric_response": {"method": "Perturbation theory in r²SCAN+rVV10 by our DFT code, on a shifted 2×2×2 mesh, with the ions' part from the harmonic modes at Γ. One soft mode can dominate that part in a cell.", "known_error": "These weren't themselves checked against measurements. In 356 oxide cells both constants were a median 2% above those of a method in VASP, whose static constant erred by about 25% against measured oxides. That one was 1.6 to 1.8 times too high for five of nine films with much La or Zr, and only 0.4 to 0.6 of the four highest measured constants, those of Nb₂O₅, SrTa₂O₆, LaLuO₃ and a bismuth borate.", "electronic_dielectric_constant": 4.2, "static_dielectric_constant": 20.2, "mean_born_charges_e": {"Hf": 4.89, "O": -2.48, "Ta": 5.96, "Y": 3.92}}, "notes_on_the_results": {"remarks": ["1 of the 6 melts showed Bragg peaks at first, and ended amorphous only when cooled again, faster."]}, "run_times": ["r²SCAN+rVV10 relaxation, perturbation theory with a field and Allen–Feldman sums in our DFT code (98 atoms): 789 s on 16 vCPUs (AMD EPYC)."]}